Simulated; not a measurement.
{"formula": "Ag2InGaSe4", "space_group": "I-4", "property": "Seebeck coefficient against doping and temperature", "of": {"carriers": "holes"}, "method": {"name": "Boltzmann equation at a constant relaxation time, on r²SCAN's bands with spin–orbit coupling and without rVV10", "program": "The DFT code and BoltzTraP2 26.3.1", "known_error": "In our tests on 18 doped crystals with gaps under 1 eV in r²SCAN, it missed 76 measured coefficients by 24 μV/K in the median, and nine in ten by under 100."}, "notes": ["BoltzTraP2 interpolated the bands from 226 k-points that symmetry leaves distinct, and misses further points near the edges by about 2 meV.", "Each mass is that of one parabolic band with as many holes and the same conductivity or Seebeck coefficient. Those are of the holes alone, and count the undoped crystal's own among them.", "The values without an axis are for grains of all orientations side by side.", "While one sign of carrier conducts, the coefficient depends on how the relaxation time changes with energy, and not on its length. The second set of values has scattering in proportion to the density of states, which in doped crystals missed measurements by more, nearly always falling short, and sometimes had the wrong sign.", "Doping only moves the Fermi level in the static crystal's bands, which is crude at 10²¹ per cm³. Phonon drag and polarons are left out, and whether the crystal can be so doped or so heated isn't calculated.", "The remaining notes are on the crystal's structure and ground state.", "r²SCAN+rVV10 puts Cu's and Ag's filled d levels too high, so such a compound's gap is typically 0.6 to 1.1 eV too narrow, and can close."], "caution": "Some of these results are doubtful; see the notes after them.", "structure": {"cell": {"a": 6.048, "c": 11.377}, "sites": [["Ag", "2a", 0, 0, 0], ["Ag", "2c", 0, 0.5, 0.25], ["In", "2b", 0, 0, 0.5], ["Ga", "2d", 0, 0.5, 0.75], ["Se", "8g", 0.2316, 0.2643, 0.6312]], "relaxed_in": "r²SCAN+rVV10", "starting_structure": "a calculated one from the Materials Project"}, "values": {"net_doping_per_cm3": [1e+18, 1e+19, 1e+20, 1e+21], "seebeck_coefficient_microvolt_per_K": {"300 K": [458, 272, 137, 59], "600 K": [600, 420, 242, 109], "900 K": [-66, 467, 311, 148]}, "seebeck_coefficient_with_scattering_by_density_of_states_microvolt_per_K": {"300 K": [351, 165, 45, 8], "600 K": [163, 287, 121, 25], "900 K": [-366, -171, 173, 54]}, "seebeck_coefficient_by_axis_microvolt_per_K": {"a": {"300 K": [492, 302, 148, 57], "600 K": [614, 433, 249, 109], "900 K": [-65, 472, 315, 149]}, "c": {"300 K": [424, 239, 117, 62], "600 K": [579, 398, 228, 110], "900 K": [-66, 456, 303, 147]}}, "conductivity_over_relaxation_time_1e18_per_ohm_m_s": {"300 K": [0.047, 0.44, 3.6, 25], "600 K": [0.033, 0.32, 3.0, 22], "900 K": [0.095, 0.26, 2.4, 19]}, "conductivity_over_relaxation_time_by_axis_1e18_per_ohm_m_s": {"a": {"300 K": [0.036, 0.35, 3.4, 25], "600 K": [0.031, 0.3, 2.9, 22], "900 K": [0.092, 0.25, 2.4, 19]}, "c": {"300 K": [0.069, 0.62, 3.9, 26], "600 K": [0.038, 0.37, 3.2, 23], "900 K": [0.1, 0.28, 2.5, 20]}}, "undoped_seebeck_coefficient_microvolt_per_K": {"600 K": -394, "900 K": -270}, "undoped_seebeck_coefficient_with_scattering_by_density_of_states_microvolt_per_K": {"600 K": -491, "900 K": -311}, "undoped_seebeck_coefficient_by_axis_microvolt_per_K": {"a": {"600 K": -400, "900 K": -271}, "c": {"600 K": -384, "900 K": -268}}, "undoped_conductivity_over_relaxation_time_1e18_per_ohm_m_s": {"600 K": 0.011, "900 K": 0.15}, "undoped_conductivity_over_relaxation_time_by_axis_1e18_per_ohm_m_s": {"a": {"600 K": 0.01, "900 K": 0.14}, "c": {"600 K": 0.011, "900 K": 0.16}}, "undoped_carriers_of_each_sign_per_cm3": {"600 K": 3.6e+16, "900 K": 6e+17}, "fermi_level_below_the_valence_band_top_eV": {"300 K": [-0.07, -0.01, 0.08, 0.24], "600 K": [-0.22, -0.1, 0.03, 0.21], "900 K": [-0.39, -0.23, -0.05, 0.18]}, "conductivity_mass_in_electron_masses": {"300 K": [0.6, 0.63, 0.79, 1.1], "600 K": [0.86, 0.87, 0.94, 1.3], "900 K": [1.1, 1.1, 1.2, 1.4]}, "seebeck_mass_in_electron_masses": {"300 K": [0.76, 0.82, 1.2, 2.0], "600 K": [1.3, 1.3, 1.5, 2.0], "900 K": [1.6, 1.7, 1.7, 2.0]}, "highest_power_factor_over_relaxation_time_1e10_W_per_m_K2_s": {"300 K": 9.0, "600 K": 27, "900 K": 43}, "doping_at_that_power_factor_per_cm3": {"300 K": 6e+20, "600 K": 8e+20, "900 K": 1e+21}, "seebeck_coefficient_at_that_power_factor_microvolt_per_K": {"300 K": 76, "600 K": 122, "900 K": 151}, "with_a_coefficient_of_at_least_100_microvolt_per_K": {"highest_power_factor_over_relaxation_time_1e10_W_per_m_K2_s": {"300 K": 8.3}, "doping_at_that_power_factor_per_cm3": {"300 K": 3e+20}, "seebeck_coefficient_at_that_power_factor_microvolt_per_K": {"300 K": 101}}, "gap_of_these_bands_eV": 0.6}, "ground_state": {"method": "r²SCAN+rVV10", "program": "dft", "energy_above_hull_meV_per_atom": 1, "magnetic_order": "none"}, "notes_on_the_results": {"notes": ["The undoped crystal's own electrons and holes change the coefficient by 10 μV/K or more up to 10¹⁸ per cm³ at 600 K and up to 10¹⁹ at 900 K, and the second set's often at heavier doping and lower temperature too. Those values, of which some even have their sign reversed, hang on the gap, and on giving electrons and holes the same relaxation time. r²SCAN usually makes a gap too narrow. HSE06 gives these bands a gap of 1.15 eV.", "The bands have a gap of 0.60 eV, against a gap of 0.64 eV without spin–orbit coupling.", "Within 0.3 eV of their top, the valence bands have maxima at Γ (one valley) and at Γ (one valley, 0.16 eV lower).", "The undoped values hang on the gap, and the coefficient above all on the assumption that electrons and holes have the same relaxation time. At 600 K they hold only for a perfect crystal, since a real one's defects can outnumber so few carriers. At 300 K the gap is too wide for the sums to give them.", "The highest power factor is sought among the dopings of 10¹⁷ to 10²¹ per cm³ that give the coefficient the carriers' own sign, and leave the Fermi level within 0.5 eV of the gap. At 300 K its coefficient is under 100 μV/K in size, so the carriers' own conduction of heat would leave a poor thermoelectric."]}, "run_times": {"this_property": ["r²SCAN single point, 2 runs (8 atoms): 7 s (4×4×4 k-mesh) and 19 s (200 k-points) on 4 vCPUs (AMD EPYC).", "r²SCAN single point with band energies, 2 runs (8 atoms, 5×5×5 k-mesh): 12 s (bands at 3 k-points) and 23 s (bands at 97 k-points) on 4 vCPUs (AMD EPYC).", "r²SCAN+SOC single point with band energies, 4 runs (8 atoms, 5×5×5 k-mesh): from 20 s (bands at 21 k-points) to 48 s (bands at 105 k-points) on 16 vCPUs (AMD EPYC), summing to 2.2 min.", "BoltzTraP2, band interpolation and Boltzmann transport (8 atoms, 10 bands, 226 irreducible k-points): 9 s on 4 vCPUs (AMD EPYC).", "BoltzTraP2, band interpolation and search for valleys (8 atoms, 10 bands, 226 irreducible k-points): 9 s on 4 vCPUs (AMD EPYC).", "Together these used 41 vCPU-minutes."]}}